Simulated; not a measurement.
{"formula": "BN", "space_group": "P6_3/mmc", "property": "Seebeck coefficient against doping and temperature", "of": {"carriers": "electrons"}, "method": {"name": "Boltzmann equation at a constant relaxation time, on r²SCAN's bands with spin–orbit coupling and without rVV10", "program": "The DFT code and BoltzTraP2 26.3.1"}, "notes": ["BoltzTraP2 interpolated the bands from 276 k-points that symmetry leaves distinct, and misses further points near the edges by about 1 meV.", "Each mass is that of one parabolic band with as many electrons and the same conductivity or Seebeck coefficient.", "The values without an axis are for grains of all orientations side by side.", "While one sign of carrier conducts, the coefficient depends on how the relaxation time changes with energy, and not on its length. The second set of values has scattering in proportion to the density of states, which in doped crystals missed measurements by more, nearly always falling short, and sometimes had the wrong sign.", "Doping only moves the Fermi level in the static crystal's bands, which is crude at 10²¹ per cm³. Phonon drag and polarons are left out, and whether the crystal can be so doped or so heated isn't calculated.", "The remaining notes are on the crystal's structure and ground state.", "The gap in r²SCAN+rVV10 is typically 20 to 30% too narrow, by our tests."], "caution": "Some of these results are doubtful; see the notes after them.", "values": {"net_doping_per_cm3": [1e+18, 1e+19, 1e+20, 1e+21], "seebeck_coefficient_microvolt_per_K": {"300 K": [-556, -359, -173, -50], "600 K": [-648, -450, -256, -95], "900 K": [-702, -504, -308, -133]}, "seebeck_coefficient_with_scattering_by_density_of_states_microvolt_per_K": {"300 K": [-506, -310, -134, -30], "600 K": [-598, -400, -209, -61], "900 K": [-650, -452, -257, -89]}, "seebeck_coefficient_by_axis_microvolt_per_K": {"a": {"300 K": [-556, -359, -173, -50], "600 K": [-647, -449, -256, -95], "900 K": [-702, -504, -308, -133]}, "c": {"300 K": [-557, -360, -174, -51], "600 K": [-649, -451, -257, -97], "900 K": [-704, -506, -310, -135]}}, "conductivity_over_relaxation_time_1e18_per_ohm_m_s": {"300 K": [0.056, 0.56, 5.5, 53], "600 K": [0.055, 0.55, 5.4, 52], "900 K": [0.053, 0.53, 5.3, 51]}, "conductivity_over_relaxation_time_by_axis_1e18_per_ohm_m_s": {"a": {"300 K": [0.066, 0.66, 6.6, 63], "600 K": [0.065, 0.65, 6.5, 62], "900 K": [0.063, 0.63, 6.3, 61]}, "c": {"300 K": [0.034, 0.34, 3.4, 33], "600 K": [0.034, 0.34, 3.4, 33], "900 K": [0.033, 0.33, 3.3, 32]}}, "fermi_level_above_the_conduction_band_bottom_eV": {"300 K": [-0.1, -0.04, 0.03, 0.21], "600 K": [-0.26, -0.14, -0.01, 0.2], "900 K": [-0.44, -0.26, -0.07, 0.18]}, "conductivity_mass_in_electron_masses": {"300 K": [0.51, 0.51, 0.51, 0.53], "600 K": [0.52, 0.52, 0.52, 0.54], "900 K": [0.53, 0.53, 0.53, 0.55]}, "seebeck_mass_in_electron_masses": {"300 K": [1.6, 1.6, 1.6, 1.7], "600 K": [1.6, 1.7, 1.7, 1.7], "900 K": [1.7, 1.7, 1.7, 1.7]}, "highest_power_factor_over_relaxation_time_1e10_W_per_m_K2_s": {"300 K": 18, "600 K": 50, "900 K": 91}, "doping_at_that_power_factor_per_cm3": {"300 K": 2e+20, "600 K": 5e+20, "900 K": 1e+21}, "seebeck_coefficient_at_that_power_factor_microvolt_per_K": {"300 K": -129, "600 K": -131, "900 K": -133}, "gap_of_these_bands_eV": 4.02}, "structure": {"cell": {"a": 2.499, "c": 7.006}, "sites": [["B", "2c", "1/3", "2/3", 0.25], ["N", "2b", 0, 0, 0.25]], "relaxed_in": "r²SCAN+rVV10", "starting_structure": "a calculated one from the Materials Project"}, "ground_state": {"method": "r²SCAN+rVV10", "program": "dft", "energy_above_hull_meV_per_atom": 14, "magnetic_order": "none"}, "notes_on_the_results": {"notes": ["The bands have a gap of 4.02 eV, against a gap of 4.02 eV without spin–orbit coupling.", "Within 0.3 eV of their bottom, the conduction bands have minima at M (3 valleys). Valleys with a barrier of under 15 meV between them count as one.", "The highest power factor is sought among the dopings of 10¹⁷ to 10²¹ per cm³ that give the coefficient the carriers' own sign, and leave the Fermi level within 0.5 eV of the gap. At 900 K it is still rising at one of those limits.", "The remaining notes are on the crystal's structure and ground state.", "The crystal lies 14 meV per atom above another structure of this formula, a measured one (COD 9008997) in space group P6_3/mmc too but with its atoms arranged differently."], "on_the_method": {"known_error": "In our only tests with gaps over 1 eV in r²SCAN, on three oxides and TiCoSb, whose gaps reach 2.2 eV, it fell short of all 14 measured coefficients, typically by a third."}}, "run_times": {"this_property": ["r²SCAN single point, 2 runs (4 atoms): 4 s (324 k-points) and 4 s (1,350 k-points) on 4 vCPUs (AMD EPYC).", "r²SCAN single point with band energies, 3 runs (4 atoms, 324 k-points): from 4 s (bands at 154 k-points) to 4 s (bands at 14 k-points) on 4 vCPUs (AMD EPYC), summing to 12 s.", "r²SCAN+SOC single point with band energies, 3 runs (4 atoms, 324 k-points): from 6 s (bands at 74 k-points) to 8 s (bands at 134 k-points) on 4 vCPUs (AMD EPYC), summing to 21 s.", "BoltzTraP2, band interpolation and Boltzmann transport (4 atoms, 4 bands, 276 irreducible k-points): 11 s on 4 vCPUs (AMD EPYC).", "BoltzTraP2, band interpolation and search for valleys (4 atoms, 4 bands, 276 irreducible k-points): 7 s on 4 vCPUs (AMD EPYC).", "Together these used 3.9 vCPU-minutes."]}}